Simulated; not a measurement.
{"property": "capture of carriers at a defect's level", "host": "Hf₀.₅Zr₀.₅O₂ in hafnia's polar orthorhombic form, with Hf and Zr in alternate (001) planes", "formula": "HfZrO4", "space_group": "Pc", "defect": "N on a site of O next to Sr on a site of Hf", "symbol": "N_O–Sr_Hf", "level": "(+3/+2)", "lies_on": "site 2 of O's 4 kinds (2 Hf and 1 Zr at a mean 2.11 Å in the crystal)", "method": "Every value is calculated by DFT, and not measured, in our plane-wave PAW DFT code. Each is under its method's name: the screened hybrid HSE06; DD-r²SCAN, which is r²SCAN with a share of 1/ε∞ = 0.205 of unscreened exact exchange; the middle-range hybrid HISS; or plain r²SCAN, whose gap is too narrow. The cell has 144 sites, on r²SCAN's lattice, with one mean-value k-point and smooth cutoffs centred on 510 eV (HSE06 and HISS) and 540 eV (DD-r²SCAN and r²SCAN). Each charge's start came from a search of many sites, shapes and spins in r²SCAN and HSE06, on an earlier build. HSE06 relaxed those starts. To find two states that a downhill path joins, one charge's structure is then given the other charge and relaxed. Each method relaxed both states at those spins, and followed each along the line through the minima, with closed shells kept unpolarised. Lower electronic states were searched for at both minima's structures, and not at the other points. The points take a looser SCF tolerance than the default, which moved a test's energy by under 0.2 meV. Where the carrier leaves its orbital on the defect, the difference of the two curves is extended as a straight line. Levels have Kumagai and Oba's correction (Phys. Rev. B 89, 195205), and count from that method's own band edges. The ions beyond the cell are added, as a second vibration that a point charge displaces, to the relaxation energies, Huang–Rhys factors, light, barriers and cross-sections. Cross-sections follow Alkauskas, Yan and Van de Walle (Phys. Rev. B 90, 075202), on each method's anharmonic curves. All take HSE06's electron–phonon coupling with the bands within 26 meV of the edge, uncorrected for the cell's charge, and a point charge's Sommerfeld factor at HSE06's harmonic mean mass. That analysis is by our own code. There is no spin–orbit coupling, dispersion term, vibrational entropy or narrowing of the gap by vibrations.", "lab_check": {"result": "This kind missed most of the marks that were set before it was compared with measurements. Only its levels passed. The figures are HSE06's, mostly for Si, Ge and GaN, and no gate oxide or silicon nitride was checked.", "levels": "Passed in HSE06 and DD-r²SCAN, and missed in the other two. 55 of 57 were found, and missed by 0.13 eV on average (10% of the gap), and by up to 0.67. DD-r²SCAN's missed by 0.13, HISS's by 0.18 and r²SCAN's by 0.28. Differences within a host missed by 0.14 eV, which is 90% of their mean size, though those over 0.2 eV had the right sign in 93% of pairs. The only three in oxides (Ga₂O₃ and ZnO) were all about 0.4 eV too shallow (34 to 71% of their depth). HSE06's gaps of GaN and AlN are 8% too narrow, and the other hybrids' 5 to 16% too wide. Oxides' gaps may be further off.", "relaxation_energies": "Missed. 20 were too large by 0.17 eV on average (53% of the measured mean), as an offset and not a factor, and the other hybrids' were larger still. In GaN about 0.07 eV of that comes from how the measured ones are defined. Changes within a host were good to 28%, and those over 0.1 eV had the right sign in 96% of pairs. Ten phonon energies were 37% too low, largely as they leave out the ions beyond the cell.", "light": "Missed. All 16 energies were too low, by 0.45 eV on average (17%; DD-r²SCAN's missed by 12% and HISS's by 11%) and by up to 1.3 in ZnO, though changes over 0.2 eV within a host all had the right sign. Ten widths in GaN were within 11% on average, but their order was unreliable.", "cross_sections": "Missed badly. 30 of 44 got a value. The 16 that release under three times their relaxation energy were off by a median factor of 10, and by up to 10⁵. The other 14 were off by a median factor of about 6,000, and by up to 10¹⁰ or more, nearly all too low, as were all 7 at attractive centres.", "barriers": "Missed. The cross-sections' own had a value for only 11, which missed by 0.02 eV on average, or as much as their size. Of the 16 classical barriers on the curves, 8 were under 0.1 eV, and the rest were 0.12 to 2.3 eV. So a high barrier or a small cross-section here doesn't show that the real capture is slow."}, "known_error": "A random sample, of 69 levels of 25 defects, was repeated in HSE06 in a cell about twice as large, at one k-point. In gaps over 2 eV the levels moved by 0.3% of the gap on average, the relaxation energies by 1.5% of their mean and the barriers by 5% of theirs. In narrower gaps those were 1.3%, 7% and 27%, the last mostly in a few cases. Cross-sections typically moved under twofold, but at worst by over 10⁵ (in Ge). By the later, fuller set of those repeats, about one in nine distances between the minima, and one in seven Huang–Rhys factors, moved by 10% or more. Searching 26 crossings in all coordinates changed their barriers by about 20% of their mean, and lowered 5 by over 0.1 eV. In a small cell, VASP's HSE06 repeated 172 sums of the two relaxation energies to 0.3% of their mean in the wider gaps, and to 0.5% in the narrower. In one more it ended in another electronic state, and was 55% higher. A barrier that rests on an extended curve is rough. Searching 61 defects again, with three times the random moves, found a lower state at 7 of their 183 stable charges (4%).", "definitions": "Q is the mass-weighted distance along the straight line from the higher charge's minimum (x = 0) to the lower's (x = 1). A charge's relaxation energy is its energy at the other's structure above its own minimum. Its phonon energy is from the cell's curvature along Q about that minimum, and its Huang–Rhys factor counts the phonons in its relaxation. A barrier on the curves is the least classical energy at which the two states meet, with the carrier at its band's edge. Tunnelling or a crossing off the line can make a real activation energy far lower, and a repulsive centre's field adds to it. Marcus's is (released − λ)²/4λ, for the mean relaxation energy λ, where the two are within twofold. A capture is inverted if it releases more than the final charge's relaxation energy. Light's energies are vertical ones, between the level and that band's edge. They're given where they lie in the gap and both charges keep the carrier on the defect, and don't show that it glows. A width is at half height, for a Gaussian. It takes one vibration along the line for all those in the cell, and so is narrower than they would give wherever soft and stiff ones both take part. A cross-section is for direct capture by many phonons alone, into one final structure, and is the coefficient over √(3kT/m), with the density-of-states mass. It leaves out capture through excited or hydrogen-like states, other vibrations, Auger capture and light, so a real one can be far larger. The carrier is taken to be in its band, though many oxides trap holes by themselves. A host's atom between the sites, with an empty site beside it, has sometimes just swung aside by about 1 Å, with its bonds whole. A small v is a vacancy.", "notes_with_values_in_HSE06_unless_they_name_another_method": ["In this host HSE06 traps a hole with no defect, about 0.35 eV from its band's edge. So a defect binds one only by as much as its level is deeper than that.", "Some of these results are doubtful; see the notes after them."], "band_gap_eV": {"HSE06": 5.62, "DD-r²SCAN": 6.33, "HISS": 6.49, "r²SCAN": 4.47}, "level_above_valence_band_eV": {"HSE06": 0.62, "DD-r²SCAN": 0.81, "HISS": 0.95, "r²SCAN": -0.07}, "distance_between_the_minima_u½Å": {"HSE06": 4.06, "DD-r²SCAN": 3.69, "HISS": 4.06, "r²SCAN": 3.1}, "longest_move_of_an_atom_Å": {"HSE06": 0.26, "DD-r²SCAN": 0.27, "HISS": 0.25, "r²SCAN": 0.26}, "part_of_each_relaxation_energy_from_ions_beyond_the_cell_eV": 0.29, "states": [{"charge": 3, "net_spin_μB": 0, "structure_in_HSE06": "One N lies between the sites, with 2 O at 1.23 to 1.24 Å, 1 Zr at 2.30 Å, 1 Sr at 2.61 Å and 1 Hf at 2.69 Å. One Sr lies on a 7-fold site of Hf, with 7 O at 2.24 to 2.76 Å and 1 N at 2.61 Å. A 3-fold site of O is empty, 1.84 Å from the N and 1.89 Å from the Sr. Those two atoms are 2.61 Å apart.", "relaxation_is_a_rough_one_from_an_extended_curve_in": "r²SCAN", "relaxation_energy_eV": {"HSE06": 1.3, "DD-r²SCAN": 1.35, "HISS": 1.54, "r²SCAN": 0.89}, "phonon_energy_meV": {"HSE06": 24, "DD-r²SCAN": 27, "HISS": 26, "r²SCAN": 26}, "Huang_Rhys_factor": {"HSE06": 46.0, "DD-r²SCAN": 43.0, "HISS": 52.0, "r²SCAN": 27.0}}, {"charge": 2, "net_spin_μB": 1, "structure_in_HSE06": "One N lies between the sites, with 2 O at 1.31 to 1.34 Å, 1 Zr at 2.23 Å, 1 Sr at 2.53 Å and 1 Hf at 2.65 Å. One Sr lies on a 7-fold site of Hf, with 7 O at 2.26 to 2.79 Å and 1 N at 2.53 Å. A 3-fold site of O is empty, 1.67 Å from the N and 1.88 Å from the Sr. Those two atoms are 2.53 Å apart.", "relaxation_energy_eV": {"HSE06": 1.56, "DD-r²SCAN": 1.61, "HISS": 1.73, "r²SCAN": 1.27}, "phonon_energy_meV": {"HSE06": 28, "DD-r²SCAN": 30, "HISS": 29, "r²SCAN": 30}, "Huang_Rhys_factor": {"HSE06": 50.0, "DD-r²SCAN": 47.0, "HISS": 53.0, "r²SCAN": 36.0}}], "electron_capture": {"reaction": "N_O–Sr_Hf(+3) + e⁻ → N_O–Sr_Hf(+2)", "centre": "attractive", "energy_released_eV": {"HSE06": 4.99, "DD-r²SCAN": 5.52, "HISS": 5.55, "r²SCAN": 4.54}, "barrier_rests_on_an_extended_curve_in": "HSE06, DD-r²SCAN, HISS and r²SCAN", "barrier_on_the_curves_eV": {"HSE06": "over 2.5", "DD-r²SCAN": "over 2.5", "HISS": "over 2.5", "r²SCAN": "over 2.5"}, "Marcus's_barrier_eV": {"HSE06": 2.21, "DD-r²SCAN": "over 2.5", "HISS": 2.34, "r²SCAN": "over 2.5"}, "emitted_light_eV": {"HSE06": 3.43, "DD-r²SCAN": 3.92, "HISS": 3.82, "r²SCAN": 3.27}, "its_width_at_0_K_eV": {"HSE06": 0.55, "DD-r²SCAN": 0.57, "HISS": 0.57, "r²SCAN": 0.54}, "doubts_on_the_cross_section": "In HSE06 the capture releases over three times its relaxation energy, where one vibration gives far too little, and other routes usually take over. An attractive centre often captures much faster through its hydrogen-like states.", "direct_multiphonon_cross_section_at_300_K_cm²": {"HSE06": "under 1e-24", "DD-r²SCAN": "under 1e-24", "HISS": "under 1e-24", "r²SCAN": "under 1e-24"}, "in_HSE06": {"coupling_eV_per_u½Å": 0.0091, "coupling_taken_at": "N_O–Sr_Hf(+2)", "Sommerfeld_factor_at_300_K": 28.0}}, "hole_capture": {"reaction": "N_O–Sr_Hf(+2) + h⁺ → N_O–Sr_Hf(+3)", "centre": "repulsive", "energy_released_eV": {"HSE06": 0.62, "DD-r²SCAN": 0.81, "HISS": 0.95, "r²SCAN": -0.07}, "barrier_on_the_curves_eV": {"DD-r²SCAN": 0.07, "HISS": 0.07}, "Marcus's_barrier_eV": {"HSE06": 0.11, "DD-r²SCAN": 0.08, "HISS": 0.07, "r²SCAN": 0.31}, "absorbed_light_that_frees_the_carrier_eV": {"HSE06": 2.19, "DD-r²SCAN": 2.42, "HISS": 2.67, "r²SCAN": 1.2}, "doubts_on_the_cross_section": "With the coupling at N_O–Sr_Hf(+2) instead, HSE06 gives 1.7e-18 cm².", "direct_multiphonon_cross_section_at_300_K_cm²": {"HSE06": 3.8e-22, "DD-r²SCAN": 1.6e-21, "HISS": 1.9e-21, "r²SCAN": "under 1e-24"}, "its_range_among_the_hybrids_in_decades": 0.7, "in_HSE06": {"coupling_eV_per_u½Å": 0.0011, "coupling_taken_at": "N_O–Sr_Hf(+3)", "Sommerfeld_factor_at_300_K": 0.00048, "coefficient_at_300_K_cm³_per_s": 2.8e-15, "cross_section_cm²": {"150 K": 5.5e-24, "450 K": 2.7e-21}, "its_activation_energy_near_300_K_eV": 0.14}}, "agreement_between_methods": {"the_level_lies": {"in the gap's lower half": "HSE06, DD-r²SCAN and HISS", "outside the gap": "r²SCAN"}, "the_lower_barrier_on_the_curves_is": {"the hole's": "HSE06, DD-r²SCAN, HISS and r²SCAN"}, "the_electron's_capture_is": {"inverted": "HSE06, DD-r²SCAN, HISS and r²SCAN"}, "the_hole's_capture_is": {"not inverted": "HSE06, DD-r²SCAN, HISS and r²SCAN"}, "range_of_λ_among_the_hybrids_as_percent_of_its_mean": 13}, "atoms_in_HSE06": {"orbital_that_takes_the_carrier": "By Löwdin's projections at x = 0.5 and one k-point, which can make like atoms differ, it has 43% on N1 (mostly p), 19% on O1 (mostly p) and 17% on O2 (mostly p), and 3% on the half of the atoms that is furthest from the defect.", "bonds_and_near_distances_that_change_most_Å_from_+3_to_+2": ["Hf2–O1 2.768 → 2.354", "Hf2–O12 2.794 → 3.103", "O3–Hf2 2.766 → 2.601", "Zr2–O3 2.394 → 2.285", "O1–N1 1.234 → 1.342", "Zr3–O11 2.932 → 3.037"], "columns": "atom | place at x = 0, in Å from the defect's middle | move to x = 1, in Å | moments at x = 0 and 1, in μB | Bader charges likewise", "nearest_atoms": ["N1 | 0.95 0.82 -0.55 | -0.18 0.11 0.14 | 0.00 0.49 | 0.46 0.11", "Sr1 | -0.15 -1.22 0.65 | 0.04 0.03 0.01 | 0.00 0.01 | 1.60 1.60", "O1 | 1.29 2.01 -0.56 | -0.11 0.20 0.06 | 0.00 0.17 | -0.69 -0.87", "O2 | 1.83 0.04 -0.16 | -0.04 0.09 -0.09 | 0.00 0.18 | -0.69 -0.81", "O3 | -1.42 2.31 -0.72 | -0.04 0.10 0.00 | 0.00 0.00 | -1.40 -1.40", "O4 | -1.45 -2.45 1.99 | 0.01 0.01 0.00 | 0.00 0.00 | -1.36 -1.36", "Zr1 | -0.42 1.39 -2.31 | 0.07 0.02 0.03 | 0.00 0.04 | 2.65 2.66", "Hf1 | -2.70 1.47 0.69 | 0.01 0.02 0.00 | 0.00 0.00 | 2.75 2.74", "O5 | -1.61 -2.43 -0.77 | 0.01 0.01 0.01 | 0.00 0.00 | -1.37 -1.37", "O6 | 0.81 -0.12 2.53 | -0.04 -0.04 0.10 | 0.00 0.00 | -1.34 -1.34", "O7 | 0.62 -0.34 -2.62 | 0.00 0.01 -0.04 | 0.00 0.01 | -1.33 -1.35", "O8 | 1.36 -2.68 1.93 | 0.01 0.00 0.01 | 0.00 0.00 | -1.37 -1.37", "O9 | 1.28 -2.67 -0.76 | -0.01 0.01 0.02 | 0.00 0.00 | -1.39 -1.39", "O10 | -3.24 -0.25 -0.17 | 0.00 0.01 0.01 | 0.00 0.00 | -1.39 -1.39", "Hf2 | 0.05 3.99 0.91 | 0.05 -0.13 -0.14 | 0.00 0.01 | 2.75 2.77", "Zr2 | -2.90 3.77 -1.91 | 0.01 -0.01 0.01 | 0.00 0.00 | 2.75 2.75", "O11 | -3.48 -5.27 -0.20 | 0.03 -0.02 0.03 | 0.00 0.00 | -1.38 -1.38", "O12 | -1.91 5.39 2.34 | -0.08 0.07 0.08 | 0.00 0.00 | -1.38 -1.37", "Zr3 | -5.38 -3.72 -1.80 | -0.04 0.03 -0.04 | 0.00 0.00 | 2.75 2.74"]}, "curves_in_HSE06": {"columns": "x | Q in u½Å | the cell's energy in eV above its own minimum, of N_O–Sr_Hf(+3) | of N_O–Sr_Hf(+2). Brackets mark a point that the curve leaves out, as one charge's electrons are changing their state there or before it, and a dash one that wasn't obtained.", "points": ["-1.42 | -5.78 | 2.615 | (6.570)", "-1.06 | -4.31 | 1.413 | 4.884", "-0.71 | -2.88 | 0.611 | 3.456", "-0.35 | -1.44 | 0.149 | 2.248", "0.00 | 0.00 | 0.000 | 1.275", "0.25 | 1.01 | 0.070 | 0.741", "0.50 | 2.03 | 0.273 | 0.341", "0.75 | 3.04 | 0.597 | 0.089", "1.00 | 4.06 | 1.019 | 0.000", "1.32 | 5.34 | (1.639) | 0.159", "1.61 | 6.52 | (2.268) | 0.627", "1.88 | 7.65 | (2.992) | 1.433", "2.15 | 8.74 | – | 2.637"]}, "host_crystal": {"primitive_cell_Å": ["0.0000 5.0511 0.0000", "-0.0077 0.0000 5.0781", "5.2654 0.0000 -0.0080"], "supercell_matrix": [[-2, 1, -1], [1, -2, -1], [-1, -2, 1]], "nearest_image_Å": 12.5, "means_over_directions_in_r²SCAN": {"optical_permittivity": 4.88, "static_permittivity": 23.6, "mean_longitudinal_optical_phonon_meV": 83}, "masses_of_one_band_and_valley_in_HSE06": {"electron": {"density_of_states": 1.8, "harmonic_mean": 1.8}, "hole": {"density_of_states": 2.5, "harmonic_mean": 1.7}}}, "notes_on_the_results": {"notes_with_values_in_HSE06_unless_they_name_another_method": ["This N_O–Sr_Hf(+3) lies 0.17 eV above the lowest that was found at that charge, which lies on site 3 of O's 4 kinds (2 Hf and 2 Zr at a mean 2.19 Å in the crystal). The level between the two charges' lowest states, which needs a change of site, is at 0.80 eV from the valence band's edge.", "In N_O–Sr_Hf(+3), N has left its site.", "The search for starts, in HSE06 or r²SCAN, met a state a little under its own lowest N_O–Sr_Hf(+3), at this charge or another, in which the host had rearranged further or another defect had formed. That state wasn't taken as a start.", "At the other charge's structure N_O–Sr_Hf(+3) has a lower electronic state than the one whose values are given: by 0.05 eV in HSE06 (net spin 0 μB) and 0.11 eV in DD-r²SCAN (net spin 0 μB).", "In N_O–Sr_Hf(+2), N has left its site.", "In r²SCAN the level lies outside the gap, so one of the two charges would give up its carrier to a band.", "With no defect, this host traps two holes in HSE06 as an O–O bond, and this level is little deeper than that, if at all. "]}, "run_times": ["HSE06 relaxation and search for lower electronic states in our DFT code, 4 runs (144 atoms): 31 to 41 s each on one H100.", "HSE06 in our DFT code: both charges' relaxations, the points of both curves, and the searches for lower electronic states (144 atoms): 267 s on one H100.", "HSE06 relaxation of the perfect supercell, and band edges in the primitive cell, in our DFT code (144 atoms): 24 s on one H200.", "HSE06 electron–phonon couplings with the band edges in our DFT code (144 atoms): 143 s on one H100.", "DD-r²SCAN in our DFT code: both charges' relaxations, the points of both curves, and the searches for lower electronic states (144 atoms): 322 s on one H100.", "DD-r²SCAN relaxation of the perfect supercell, and band edges in the primitive cell, in our DFT code (144 atoms): 24 s on one H200.", "HISS in our DFT code: both charges' relaxations, the points of both curves, and the searches for lower electronic states (144 atoms): 441 s on one H100.", "HISS relaxation of the perfect supercell, and band edges in the primitive cell, in our DFT code (144 atoms): 34 s on one H200.", "r²SCAN in our DFT code: both charges' relaxations, the points of both curves, and the searches for lower electronic states (144 atoms): 1,104 s on 32 vCPUs (Intel Xeon 6975P-C).", "r²SCAN relaxation of the perfect supercell, and band edges in the primitive cell, in our DFT code (144 atoms): 17 s on 32 vCPUs (AMD EPYC)."]}